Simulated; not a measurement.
{"material": "Bi(0001) on HfGeO₄(001) (scheelite structure)", "family": "metal films on oxides and halides", "design": {"metal": "Bi(0001)", "substrate": "HfGeO4(001)"}, "interface": "Bi(0001) on HfGeO₄(001) (scheelite structure)", "metal_structure": "α-arsenic", "model": "A clean film on a clean face, at 0 K. It is strained to a common cell with at least six of its atoms to a layer, and never to a smaller one or a multiple of that, even where the two lattices match, so it usually meets the face at many different sites. The work of adhesion is the work to part them, or twice the metal's surface energy if that is less. The contact angle follows from it by the Young–Dupré equation.", "method": "r²SCAN+rVV10 with PAW at 450 eV, in the DFT code. The learned potential PET-MAD searched for the face's reconstruction and the film's placing, and DFT relaxed the lowest that it found, with the ceramic's lower half held and the film's outer layers rigid. There is no dipole correction. Each material's crystal and surface energy, and an insulator's band edges, were calculated once beforehand, and aren't among this design's timed runs.", "check_against_measurements": {"summary": "The work of adhesion was compared with published wetting, mostly read at second hand (Harding 1970, Ogino 1973, Li 1992, Gladkikh 2015, and others). Nearly all is of liquid drops, whose works were divided by 0.78, the median ratio of the liquids' measured tensions to the calculated surface energies. On 46 pairs, changes were 0.73 J/m² off, against 0.84 for predicting none, but changes of substrate alone were no better than predicting none, and Fe, Co and Ni on silica came out about 1 J/m² too low. So the least change is supported only for a change of metal. A single contact angle, fitted to all pairs, does better, at 0.60. Pairs that reacted in the laboratory were left out, though some are allowed here, such as Ti on MgO. The angle was not scored, and the height and the barrier are unchecked. Three pairs that were found later, on Y₂O₃ and BaTiO₃, were missed by 0.4 to 0.6 J/m², and leave those figures nearly as they are. Only 16 of the listed crystals were compared, so the rest are unchecked, as are films of Sb, Bi and compounds.", "properties": {"work of adhesion": {"bar": "missed, with an error in a change of 0.73 J/m² where at most 0.45 was allowed, and 73% of signs right where 80% were needed", "least_change_taken_as_resolved": "0.8 J/m²"}}, "failed": {"a work of adhesion's change between two substrates": "an error in a change of 0.68 J/m², against a bar of 0.45 and 0.60 for predicting no change"}}, "known_limit": "The work to part is the strained film's, while the metal's surface energy is the unstrained one. The contact angle, the cap on the work of adhesion and any interface energy therefore mix the two, and may be biased where the strain changes the film's area by over 5%, as it does in this cell. The size of that bias wasn't calculated.", "warnings": ["To fit the cell, the film is strained by over 7% in one direction, far more than a thick film would hold. The work to part is that strained film's, while the metal's surface energy, which sets the contact angle and caps the work of adhesion, is the unstrained one.", "There is no spin–orbit coupling, which weakens the bonds of metallic bismuth, and lowers the conduction edge of a compound of lead or bismuth."], "work_of_adhesion_J_per_m2": 0.29, "work_to_part_J_per_m2": 0.29, "work_to_part_before_sides_relax_J_per_m2": 0.3, "work_to_part_by_PET_MAD_J_per_m2": 0.18, "given_back_as_sides_relax_J_per_m2": {"film": 0.0, "ceramic": 0.01}, "contact_angle_degrees": 93, "metal_surface_energy_J_per_m2": 0.31, "ceramic_surface_energy_mean_of_both_faces_J_per_m2": 1.44, "first_layer_above_highest_ceramic_atom_angstrom": 2.92, "first_layer_to_nearest_ceramic_atom": {"Bi–O": {"least_angstrom": 3.13, "mean_angstrom": 3.31, "film_atoms": 6, "film_atoms_near_the_least": 6, "near_means_within_angstrom": 0.35}, "Bi–Hf": {"least_angstrom": 3.82, "mean_angstrom": 4.39, "film_atoms": 6, "film_atoms_near_the_least": 2, "near_means_within_angstrom": 0.35}, "Bi–Ge": {"least_angstrom": 3.7, "mean_angstrom": 4.19, "film_atoms": 6, "film_atoms_near_the_least": 2, "near_means_within_angstrom": 0.35}}, "in_the_top_angstrom_of_a_cell_of_the_bare_face": "2 O, 1 Ge and 1 Hf", "area_angstrom2": 117.4, "film_principal_strains": [0.0719, 0.0314], "angle_as_laid_between_film_shortest_in_plane_bond_and_face_shortest_repeat_degrees": 0.0, "k_mesh": [5, 1, 1], "electron_barrier_with_HSE06_edges_eV": 1.97, "ceramic_HSE06_gap_on_its_mesh_eV": 6.27, "barrier_range_over_the_middle_atoms_eV": 0.22, "barrier_definition": "The bulk's HSE06 conduction edge, lined up on the electrostatic potential at the slab's middle atoms, less the slab's r²SCAN+rVV10 Fermi level. The range is the span of those atoms' line-ups. That span is between single sites of a thin, relaxed slab, and isn't the mean's error. In 173 test designs the innermost atoms alone moved the mean by at most about 0.25 eV.", "bulk_HSE06_and_r2SCAN_edges_seconds_on_16_CPUs": 67, "crystals": ["HfGeO₄ is indexed in I41/a, with a = 4.846 Å, c = 10.479 Å, as DFT relaxed it. It started from the Crystallography Open Database's entry 1001684, which PET-MAD relaxed first.", "Bi is indexed in R-3m, with a = 4.521 Å, c = 12.034 Å, as DFT relaxed it. It started from the Crystallography Open Database's entry 9009658, which PET-MAD relaxed first."], "structure_relaxed_by_PET_MAD": {"cell_angstrom": [[4.846, 0.0, 0.0], [0.0, 24.228, 0.0], [0.0, 0.0, 33.183]], "elements": ["O", "O", "O", "O", "O", "O", "O", "O", "O", "O", "Hf", "Hf", "Hf", "Hf", "Hf", "Ge", "Ge", "Ge", "Ge", "Ge", "O", "O", "O", "O", "O", "O", "O", "O", "O", "O", "O", "O", "O", "O", "O", "O", "O", "O", "O", "O", "Ge", "Ge", "Ge", "Ge", "Ge", "Hf", "Hf", "Hf", "Hf", "Hf", "O", "O", "O", "O", "O", "O", "O", "O", "O", "O", "O", "O", "O", "O", "O", "O", "O", "O", "O", "O", "Hf", "Hf", "Hf", "Hf", "Hf", "Ge", "Ge", "Ge", "Ge", "Ge", "O", "O", "O", "O", "O", "O", "O", "O", "O", "O", "O", "O", "O", "O", "O", "O", "O", "O", "O", "O", "Hf", "Hf", "Hf", "Hf", "Hf", "Ge", "Ge", "Ge", "Ge", "Ge", "O", "O", "O", "O", "O", "O", "O", "O", "O", "O", "Bi", "Bi", "Bi", "Bi", "Bi", "Bi", "Bi", "Bi", "Bi", "Bi", "Bi", "Bi", "Bi", "Bi", "Bi", "Bi", "Bi", "Bi", "Bi", "Bi", "Bi", "Bi", "Bi", "Bi", "Bi", "Bi", "Bi", "Bi", "Bi", "Bi", "Bi", "Bi", "Bi", "Bi", "Bi", "Bi"], "positions_angstrom": [[1.046, 1.183, 5.5], [1.046, 6.029, 5.5], [1.046, 10.874, 5.5], [1.046, 15.72, 5.5], [1.046, 20.566, 5.5], [3.799, 3.662, 5.5], [3.799, 8.507, 5.5], [3.799, 13.353, 5.5], [3.799, 18.198, 5.5], [3.799, 23.044, 5.5], [2.423, 4.845, 6.467], [2.423, 9.691, 6.467], [2.423, 14.537, 6.467], [2.423, 19.382, 6.467], [2.423, 24.228, 6.467], [0.0, 2.422, 6.219], [0.0, 7.268, 6.219], [0.0, 12.114, 6.219], [0.0, 16.959, 6.219], [0.0, 21.805, 6.219], [1.24, 3.304, 7.172], [1.24, 8.15, 7.172], [1.24, 12.995, 7.172], [1.24, 17.841, 7.172], [1.24, 22.686, 7.172], [3.606, 1.541, 7.172], [3.606, 6.387, 7.172], [3.606, 11.232, 7.172], [3.606, 16.078, 7.172], [3.606, 20.924, 7.172], [3.52, 4.006, 8.188], [3.52, 8.852, 8.188], [3.52, 13.697, 8.188], [3.52, 18.543, 8.188], [3.52, 23.389, 8.188], [1.326, 0.839, 8.188], [1.326, 5.685, 8.188], [1.326, 10.53, 8.188], [1.326, 15.376, 8.188], [1.326, 20.222, 8.188], [4.846, -0.0, 9.004], [4.846, 4.846, 9.004], [4.846, 9.691, 9.004], [4.846, 14.537, 9.004], [4.846, 19.382, 9.004], [2.423, 2.423, 9.004], [2.423, 7.268, 9.004], [2.423, 12.114, 9.004], [2.423, 16.96, 9.004], [2.423, 21.805, 9.004], [4.01, 1.3, 9.866], [4.01, 6.145, 9.866], [4.01, 10.991, 9.866], [4.01, 15.837, 9.866], [4.01, 20.682, 9.866], [0.836, 3.546, 9.866], [0.836, 8.392, 9.866], [0.836, 13.237, 9.866], [0.836, 18.083, 9.866], [0.836, 22.929, 9.866], [1.586, 1.315, 10.816], [1.586, 6.161, 10.814], [1.586, 11.008, 10.813], [1.586, 15.852, 10.815], [1.586, 20.698, 10.811], [3.259, 3.528, 10.815], [3.259, 8.375, 10.814], [3.259, 13.221, 10.814], [3.259, 18.064, 10.814], [3.258, 22.913, 10.815], [4.845, 2.418, 11.63], [4.846, 7.269, 11.628], [4.845, 12.114, 11.629], [4.845, 16.956, 11.628], [4.847, 21.808, 11.628], [2.422, 24.228, 11.648], [2.421, 4.844, 11.642], [2.422, 9.692, 11.642], [2.422, 14.535, 11.645], [2.422, 19.382, 11.639], [3.742, 0.846, 12.482], [3.742, 5.692, 12.475], [3.744, 10.536, 12.477], [3.741, 15.385, 12.478], [3.744, 20.228, 12.47], [1.099, 3.999, 12.475], [1.102, 8.846, 12.476], [1.098, 13.694, 12.477], [1.101, 18.535, 12.472], [1.099, 23.386, 12.481], [1.172, 1.549, 13.516], [1.184, 6.388, 13.513], [1.179, 11.238, 13.509], [1.175, 16.085, 13.52], [1.183, 20.927, 13.502], [3.658, 3.304, 13.515], [3.673, 8.143, 13.51], [3.66, 12.996, 13.508], [3.658, 17.839, 13.517], [3.667, 22.685, 13.508], [4.841, 24.231, 14.184], [4.84, 4.847, 14.166], [4.841, 9.696, 14.171], [4.839, 14.539, 14.174], [4.848, 19.38, 14.158], [2.415, 2.424, 14.448], [2.428, 7.266, 14.441], [2.418, 12.117, 14.443], [2.416, 16.962, 14.454], [2.42, 21.808, 14.434], [1.37, 3.672, 15.198], [1.386, 8.513, 15.186], [1.366, 13.357, 15.192], [1.371, 18.211, 15.195], [1.374, 23.036, 15.195], [3.459, 1.188, 15.199], [3.475, 6.028, 15.198], [3.472, 10.881, 15.193], [3.463, 15.721, 15.204], [3.472, 20.564, 15.183], [2.658, 20.545, 18.15], [0.291, 16.464, 18.083], [2.656, 12.446, 18.165], [0.198, 8.431, 18.131], [2.672, 4.356, 18.07], [0.236, 24.564, 18.139], [0.229, 21.86, 19.633], [2.711, 17.794, 19.562], [0.251, 13.791, 19.621], [2.619, 9.732, 19.627], [0.251, 5.688, 19.558], [2.67, 25.903, 19.6], [2.653, 23.068, 22.059], [0.23, 19.03, 22.059], [2.653, 14.992, 22.059], [0.23, 10.953, 22.059], [2.653, 6.915, 22.059], [0.23, 2.877, 22.059], [2.653, 20.376, 23.672], [0.23, 16.337, 23.672], [2.653, 12.299, 23.672], [0.23, 8.261, 23.672], [2.653, 4.223, 23.672], [0.23, 24.414, 23.672], [0.23, 21.722, 26.07], [2.653, 17.684, 26.07], [0.23, 13.646, 26.07], [2.653, 9.607, 26.07], [0.23, 5.569, 26.07], [2.653, 25.76, 26.07], [2.653, 23.068, 27.683], [0.23, 19.03, 27.683], [2.653, 14.992, 27.683], [0.23, 10.953, 27.683], [2.653, 6.915, 27.683], [0.23, 2.877, 27.683]]}, "structure_relaxed_by_DFT": {"cell_angstrom": [[4.846, 0.0, 0.0], [0.0, 24.228, 0.0], [0.0, 0.0, 33.183]], "elements": ["O", "O", "O", "O", "O", "O", "O", "O", "O", "O", "Hf", "Hf", "Hf", "Hf", "Hf", "Ge", "Ge", "Ge", "Ge", "Ge", "O", "O", "O", "O", "O", "O", "O", "O", "O", "O", "O", "O", "O", "O", "O", "O", "O", "O", "O", "O", "Ge", "Ge", "Ge", "Ge", "Ge", "Hf", "Hf", "Hf", "Hf", "Hf", "O", "O", "O", "O", "O", "O", "O", "O", "O", "O", "O", "O", "O", "O", "O", "O", "O", "O", "O", "O", "Hf", "Hf", "Hf", "Hf", "Hf", "Ge", "Ge", "Ge", "Ge", "Ge", "O", "O", "O", "O", "O", "O", "O", "O", "O", "O", "O", "O", "O", "O", "O", "O", "O", "O", "O", "O", "Hf", "Hf", "Hf", "Hf", "Hf", "Ge", "Ge", "Ge", "Ge", "Ge", "O", "O", "O", "O", "O", "O", "O", "O", "O", "O", "Bi", "Bi", "Bi", "Bi", "Bi", "Bi", "Bi", "Bi", "Bi", "Bi", "Bi", "Bi", "Bi", "Bi", "Bi", "Bi", "Bi", "Bi", "Bi", "Bi", "Bi", "Bi", "Bi", "Bi", "Bi", "Bi", "Bi", "Bi", "Bi", "Bi", "Bi", "Bi", "Bi", "Bi", "Bi", "Bi"], "positions_angstrom": [[1.046, 1.183, 5.5], [1.046, 6.029, 5.5], [1.046, 10.874, 5.5], [1.046, 15.72, 5.5], [1.046, 20.566, 5.5], [3.799, 3.662, 5.5], [3.799, 8.507, 5.5], [3.799, 13.353, 5.5], [3.799, 18.198, 5.5], [3.799, 23.044, 5.5], [2.423, 4.845, 6.467], [2.423, 9.691, 6.467], [2.423, 14.537, 6.467], [2.423, 19.382, 6.467], [2.423, 24.228, 6.467], [0.0, 2.422, 6.219], [0.0, 7.268, 6.219], [0.0, 12.114, 6.219], [0.0, 16.959, 6.219], [0.0, 21.805, 6.219], [1.24, 3.304, 7.172], [1.24, 8.15, 7.172], [1.24, 12.995, 7.172], [1.24, 17.841, 7.172], [1.24, 22.686, 7.172], [3.606, 1.541, 7.172], [3.606, 6.387, 7.172], [3.606, 11.232, 7.172], [3.606, 16.078, 7.172], [3.606, 20.924, 7.172], [3.52, 4.006, 8.188], [3.52, 8.852, 8.188], [3.52, 13.697, 8.188], [3.52, 18.543, 8.188], [3.52, 23.389, 8.188], [1.326, 0.839, 8.188], [1.326, 5.685, 8.188], [1.326, 10.53, 8.188], [1.326, 15.376, 8.188], [1.326, 20.222, 8.188], [4.846, -0.0, 9.004], [4.846, 4.846, 9.004], [4.846, 9.691, 9.004], [4.846, 14.537, 9.004], [4.846, 19.382, 9.004], [2.423, 2.423, 9.004], [2.423, 7.268, 9.004], [2.423, 12.114, 9.004], [2.423, 16.96, 9.004], [2.423, 21.805, 9.004], [4.01, 1.3, 9.866], [4.01, 6.145, 9.866], [4.01, 10.991, 9.866], [4.01, 15.837, 9.866], [4.01, 20.682, 9.866], [0.836, 3.546, 9.866], [0.836, 8.392, 9.866], [0.836, 13.237, 9.866], [0.836, 18.083, 9.866], [0.836, 22.929, 9.866], [1.587, 1.313, 10.805], [1.588, 6.158, 10.801], [1.588, 11.008, 10.803], [1.586, 15.849, 10.801], [1.588, 20.698, 10.797], [3.258, 3.53, 10.802], [3.261, 8.38, 10.796], [3.259, 13.223, 10.804], [3.26, 18.068, 10.8], [3.26, 22.917, 10.805], [4.842, 2.416, 11.653], [4.848, 7.271, 11.646], [4.847, 12.116, 11.654], [4.845, 16.956, 11.648], [4.852, 21.815, 11.651], [2.426, 24.23, 11.656], [2.42, 4.842, 11.649], [2.429, 9.695, 11.645], [2.42, 14.535, 11.65], [2.428, 19.388, 11.642], [3.749, 0.839, 12.476], [3.747, 5.686, 12.461], [3.758, 10.528, 12.463], [3.743, 15.378, 12.466], [3.761, 20.222, 12.454], [1.09, 4.004, 12.463], [1.107, 8.851, 12.46], [1.089, 13.704, 12.465], [1.104, 18.539, 12.455], [1.103, 23.393, 12.477], [1.161, 1.547, 13.494], [1.187, 6.383, 13.487], [1.186, 11.234, 13.494], [1.168, 16.089, 13.491], [1.205, 20.916, 13.472], [3.646, 3.313, 13.488], [3.689, 8.141, 13.471], [3.658, 12.997, 13.495], [3.667, 17.837, 13.492], [3.69, 22.685, 13.491], [4.851, 24.23, 14.228], [4.837, 4.848, 14.187], [4.856, 9.688, 14.192], [4.837, 14.543, 14.199], [4.866, 19.376, 14.172], [2.408, 2.426, 14.441], [2.439, 7.268, 14.421], [2.424, 12.115, 14.457], [2.418, 16.961, 14.441], [2.44, 21.801, 14.429], [1.353, 3.664, 15.164], [1.419, 8.518, 15.145], [1.361, 13.36, 15.154], [1.394, 18.219, 15.164], [1.406, 23.028, 15.166], [3.439, 1.186, 15.162], [3.47, 6.032, 15.166], [3.475, 10.859, 15.152], [3.441, 15.712, 15.168], [3.499, 20.559, 15.14], [2.587, 20.482, 18.135], [0.286, 16.414, 18.056], [2.667, 12.414, 18.138], [0.15, 8.409, 18.105], [2.71, 4.327, 18.05], [0.218, 24.524, 18.036], [0.165, 21.837, 19.619], [2.689, 17.729, 19.586], [0.256, 13.742, 19.638], [2.583, 9.7, 19.641], [0.266, 5.658, 19.577], [2.658, 25.838, 19.557], [2.652, 23.092, 21.939], [0.229, 19.054, 21.939], [2.652, 15.016, 21.939], [0.229, 10.978, 21.939], [2.652, 6.94, 21.939], [0.229, 2.902, 21.939], [2.652, 20.4, 23.552], [0.229, 16.362, 23.552], [2.652, 12.324, 23.552], [0.229, 8.286, 23.552], [2.652, 4.248, 23.552], [0.229, 24.438, 23.552], [0.229, 21.746, 25.95], [2.652, 17.708, 25.95], [0.229, 13.67, 25.95], [2.652, 9.632, 25.95], [0.229, 5.594, 25.95], [2.652, 25.784, 25.95], [2.652, 23.092, 27.563], [0.229, 19.054, 27.563], [2.652, 15.016, 27.563], [0.229, 10.978, 27.563], [2.652, 6.94, 27.563], [0.229, 2.902, 27.563]]}, "run_times": ["search of a film's placings with PET-MAD (156 atoms): 78 s on 16 vCPUs (AMD EPYC).", "r²SCAN+rVV10 relaxation of a slab, 5 runs (36 to 156 atoms): 43 to 381 s each on 16 vCPUs (AMD EPYC, Intel Xeon).", "r²SCAN+rVV10 levels of a slab (156 atoms): 116 s on 16 vCPUs (Intel Xeon)."]}